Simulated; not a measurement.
{"formula": "FeVTe4", "space_group": "Pmn2_1", "property": "relaxed structure and formation energy", "method": {"name": "r²SCAN+rVV10", "program": "dft", "known_error": "On layered crystals in our tests, it missed measured formation enthalpies by 0.08 eV per atom and volumes by 1.9% on average. Its competing phases and elements may have used any of our builds. Put on one zero, their energies agreed within 0.13 meV per atom in nine of ten, but about one magnetic run in fifty ended in another state."}, "notes": ["The values with spin–orbit coupling rest on a further run, with no atom moved and the spins started along c. All the others leave it out.", "The hull is built from a list of measured and predicted phases of these elements, in the same method. Most of those were relaxed by a learned potential and then loosely by DFT, which in a few left the potential's cell as it was.", "In our tests the cohesive energies of 22 transition metals missed by 0.4 eV per atom on average, and a compound carries its elements' errors in proportion.", "The states at the Fermi level are averaged over about 0.1 eV.", "A label such as Fe1 counts that element's sites, in the structure's order.", "The formation energy is relative to ferromagnetic bcc Fe, bcc V and trigonal Te.", "Our list of phases has no other structure of this formula, so none was compared.", "r²SCAN+rVV10 can give a metal moments that are too large, or that the real one lacks, and can choose the wrong order."], "structure": {"cell": {"a": 3.658, "b": 12.541, "c": 13.038}, "sites": [["Fe", "2a", 0, 0.0384, 0], ["Fe", "2a", 0, 0.2604, 0.4899], ["V", "2a", 0, 0.5436, 0.003], ["V", "2a", 0, 0.7646, 0.494], ["Te", "2a", 0, 0.0705, 0.3941], ["Te", "2a", 0, 0.175, 0.8542], ["Te", "2a", 0, 0.3487, 0.1073], ["Te", "2a", 0, 0.3933, 0.6405], ["Te", "2a", 0, 0.5694, 0.392], ["Te", "2a", 0, 0.6857, 0.8558], ["Te", "2a", 0, 0.8479, 0.0929], ["Te", "2a", 0, 0.9125, 0.6378]], "relaxed_in": "r²SCAN+rVV10", "before_relaxation": {"source": "a guess, made by putting other elements into a known structure and scaling its cell", "space_group": "Pmn2_1", "cell": {"a": 3.691, "b": 12.387, "c": 13.356}, "sites": [["Fe", "2a", 0, 0.0446, 0], ["Fe", "2a", 0, 0.263, 0.4856], ["V", "2a", 0, 0.5587, 0.0024], ["V", "2a", 0, 0.7753, 0.4869], ["Te", "2a", 0, 0.0659, 0.3981], ["Te", "2a", 0, 0.1752, 0.8447], ["Te", "2a", 0, 0.3489, 0.0997], ["Te", "2a", 0, 0.3916, 0.6442], ["Te", "2a", 0, 0.5659, 0.393], ["Te", "2a", 0, 0.6956, 0.8501], ["Te", "2a", 0, 0.8482, 0.0865], ["Te", "2a", 0, 0.9154, 0.6356]]}}, "values": {"formation_energy_eV_per_atom": -0.254, "energy_above_hull_meV_per_atom": 71, "cohesive_energy_eV_per_atom": 3.57, "band_gap_eV": 0.0, "states_at_fermi_level_per_eV_per_atom": 0.38, "unenhanced_sommerfeld_coefficient_mJ_per_K2_per_mol_of_atoms": 0.89, "density_g_per_cm3": 6.85, "volume_Å3_per_atom": 24.92, "magnetic_order": "ferrimagnetic", "kind_of_order_is_decided_in_this_method": true, "net_moment_μB_per_formula_unit": 0.82, "formation_energy_with_spin_orbit_eV_per_atom": -0.253, "band_gap_with_spin_orbit_eV": 0.0, "states_at_fermi_level_with_spin_orbit_per_eV_per_atom": 0.4, "dimensions_of_bonding": 2, "is_polar": true, "nearest_neighbours_Å": {"Fe–Te": 2.56, "V–Te": 2.62}, "neighbours": {"Fe1 and Fe2": "6 Te at 2.56 to 2.69 Å and 2 V at 3.07 to 3.08 Å [FeTe₆ octahedron, angles 77 to 110°]", "V1 and V2": "6 Te at 2.62 to 2.80 Å and 2 Fe at 3.07 to 3.08 Å [VTe₆ octahedron, angles 79 to 107°]", "Te1 and Te7": "3 Fe at 2.64 to 2.69 Å", "Te2 and Te4": "1 Fe at 2.56 to 2.58 Å and 2 V at 2.68 to 2.69 Å", "Te3 and Te5": "3 V at 2.73 to 2.80 Å", "Te6 and Te8": "1 V at 2.62 to 2.64 Å and 2 Fe at 2.62 to 2.64 Å"}, "shortest_distances_of_other_pairs_Å": {"Fe–Fe": 3.66, "V–V": 3.66}, "lowest_mixture_of_other_formulas": [{"formula": "FeTe2", "space_group": "Pnnm", "share_of_atoms": 0.5, "formation_energy_eV_per_atom": -0.103, "structure_is_from": "the Materials Project"}, {"formula": "VTe2", "space_group": "Pa-3", "share_of_atoms": 0.5, "formation_energy_eV_per_atom": -0.547, "structure_is_by_analogy": true}], "energy_above_that_mixture_meV_per_atom": 71}, "notes_on_the_results": {"notes": ["DFT reaches this structure both by itself and after a learned potential has taken the relaxation's first steps. No distortion of lower symmetry was looked for, except any that an order of spins or orbitals brings, so the crystal may be unstable against one.", "Through its 6 Te, each Fe shares edges with 4 Fe and 2 V. Through its 6 Te, each V shares edges with 2 Fe and 4 V.", "The strongest bonds, judged by their lengths, form layers, and the shortest contact between those is Te–Te at 3.75 Å."]}, "run_times": {"relaxation_and_ground_state": ["The learned potential PET-OMat, first guess at the structure, which DFT may not use (24 atoms): 12 s on 4 vCPUs (AMD EPYC).", "r²SCAN+rVV10 single point, 2 runs (24 atoms, 20 k-points, spin-polarised): 7.7 to 11 min each on 16 vCPUs (AMD EPYC).", "r²SCAN+rVV10 relaxation, 9 runs: from 61 s (24 atoms, 28 k-points, spin-polarised, 6 steps) to 4.2 min (48 atoms, 32 k-points, spin-polarised, 7 steps) on 16 vCPUs, summing to 22 min.", "r²SCAN+rVV10 single point, 67 runs (light settings): from 22 s (24 atoms, 108 k-points) to 6.8 min (24 atoms, 108 k-points, spin-polarised) on 16 vCPUs, summing to 2.0 h.", "r²SCAN+rVV10 single point with band energies (24 atoms, 144 k-points, bands at 94 k-points, spin-polarised): 2.9 min on 16 vCPUs (AMD EPYC).", "r²SCAN+rVV10 single point with density of states (24 atoms, 32 k-points, 256-point k-mesh for the density of states, spin-polarised): 77 s on 16 vCPUs (AMD EPYC).", "r²SCAN+rVV10+SOC single point with density of states (24 atoms, 32 k-points, 256-point k-mesh for the density of states): 3.5 min on 16 vCPUs (AMD EPYC).", "Together these used 44 vCPU-hours."]}}